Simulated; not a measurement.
{"step": "AlH(CH3)2* → Al(CH3)2* + H*", "covered_by": "Me-amd*, 4 in the cell, or 2.5 a nm²", "abbreviations": {"Me-amd": "N,N'-dimethylacetamidinate, C4H9N2"}, "face": "RuAl(100)", "about": "Part of a network of reactions for the thermal atomic layer deposition of RuAl on itself. The slab was cut from the crystal at rev-vdW-DF2's lattice (a = 2.993 Å), and is 8.8 Å thick, with its lowest 57% of atoms held and Al outermost. In rev-vdW-DF2 it had the lowest surface energy of 8 endings of 5 low-index faces that aren't polar, each in its smallest cell, at chemical potentials midway between those of the film's equilibria with its two neighbouring solids. In rev-vdW-DF2's tests of this slab with Cl, CO and an adatom, a finer k-mesh than the energies' moved an energy of adsorption by up to 0.02 eV (0.9%), a wider cell (where the site was the same) by 0.02 eV (0.9%), and more held layers by 0.02 eV (1.2%), where the percentages are of those energies' mean size.", "method": "Plane-wave PAW DFT in our DFT code. rev-vdW-DF2 made the structures and vibrations, from starts that learned potentials proposed, and r²SCAN+rVV10, optB88-vdW and RPBE are single points on those structures. optB88-vdW is close kin to rev-vdW-DF2, so their agreement shows little. RPBE has no dispersion, so it binds large fragments too weakly, to the slab and to each other. A star marks what is adsorbed. Energies are electronic, with no zero-point energy unless they say so. PET-MAD ran with D3 dispersion. The slab is Al72Ru54, with its lowest 72 atoms held, in a cell of 1.61 nm² by 27.5 Å, with a dipole correction. Its k-mesh is 2×2 shifted for structures and 3×3 for energies, which are extrapolated from a Gaussian smearing of 0.2 eV. Each energy had a search for lower electronic states. rev-vdW-DF2's also tested for a magnet, and the other methods have spin only where it found one. In a bond or a structure the slab's atoms are marked (s) and the layer's (l), and z is from the slab's highest atom under the layer alone. Atoms count as bonded within 1.22 times the sum of their covalent radii plus 0.1 Å, and hollows of different stacking aren't told apart. Wavenumbers are with the slab held still, so by the reduced mass the stretch of a bond to one of its atoms is too low, by up to about half where that atom is much the lighter. The layer is held still too, so the stretch of a heavy atom's bond to one of its light atoms can be several times too low. The layer's copies are spectators, and whatever the equation names is added to them. Every structure has that same count, which stay whole on the slab but are arranged anew, and its energy is taken against the layer alone, as its own search arranged it, which needn't be the lowest way. What is added can squeeze the spectators into the rest of a small cell, which can cost more than on a wide face at this coverage. Only a metal atom that is added, bare or in a complex, may bond to spectators, and not if one of its ligands is their like. Any other bond to one counts as another species, and so as another step. Whether such a layer would form, or last at a process's temperature, isn't tested here. Each reactant and product is at its lowest found, in a cell of its own with the whole layer. But AlH(CH3)2* was sought by landing the free molecule, so a lower form may lie behind a barrier. A path may pass through such a form, and the values still count from the given one.", "the_layer_alone_in_rev-vdW-DF2": {"copies_by_their_bonds": {"N to 1 Al (×2)": 4}}, "search": "The learned potential PET-MAD began 18 scans and 40 guesses with the bonds half made, tried tops in 64 further arrangements of the spectators, and refined the lowest. DFT tried 2 of its lowest paths, and a lower one may exist. Moves between sites, of the spectators too, are taken to be faster than the step.", "known_errors": ["Against 15 barriers of small molecules on Ru, Rh, Ir and NiAl, derived from measurements (three are those of functionals that match molecular beams, one of them RPBE), the mean absolute error was 0.41 eV (46% of the mean size) in rev-vdW-DF2, 0.50 (55%) in r²SCAN+rVV10, 0.35 (39%) in optB88-vdW and 0.16 (18%) in RPBE. On average rev-vdW-DF2 put the 7 from the gas 0.56 eV (77%) too low, the 5 splittings on the surface 0.29 eV (31%) too low and the 3 recombinations 0.28 eV (22%) too high. In rev-vdW-DF2, 29 differences between them of over 0.2 eV (0.87 on average) were 58% off, and 86% had the right sign. So rev-vdW-DF2 missed our pass mark (0.2 eV and 25%, with differences under 50% off and 85% right in sign). RPBE met it. Trends between faces are barely tested. No measured case had a halogen, a precursor or a large ligand, or was on Mo or a silicide.", "In all 26 whole reactions that were checked against tabulated enthalpies (of metal halides, carbonyls and RuO₄), all four methods put the way from the gaseous precursor to the film too far uphill, by a mean 1.6 to 1.9 eV a molecule (47% to 57% of the mean size). Their spread doesn't show this error, and how it's shared among the steps is unknown.", "That check is of clean faces. Among spectators only two values were checked, water's binding among O on Ru and CO's barrier to burning among O on Rh (with 0.44 of a layer, against the measured 0.5), and the mean absolute error was 0.18 eV (20% of the mean size) in rev-vdW-DF2, 0.33 (37%) in r²SCAN+rVV10, 0.18 (21%) in optB88-vdW and 0.27 (30%) in RPBE. These are too few for a pass.", "A lower arrangement may exist. A fragment that is no step's reactant has seldom had such a start.", "Of 161 random states and tops on covered faces, a search twice as long from another seed found one lower by over 0.1 eV for 29 (18%), by 1.12 eV at most, and only a higher one for 25. It found one for 1 of the 2 that had none.", "In 14 random cases with no spin in the narrower cells, VASP's r²SCAN+rVV10 gave the saddles' heights over their two ends within 0.008 eV of this program's on average (1.0% of their mean size), and 0.04 eV at worst."], "outcome": "The top is a saddle that was converged on DFT's forces, with a negative curvature along its mode. DFT relaxations from its two sides gave the structures before and after it. Those could stop at 0.05 eV/Å, so either may be a shelf and no true minimum.", "top_above_the_reactants_eV": {"covered": {"rev-vdW-DF2": 0.95, "r²SCAN+rVV10": 1.15, "optB88-vdW": 0.93, "RPBE": 0.97, "range": "0.22 eV, 22% of their mean size (0.22 eV without RPBE)"}, "clean": {"rev-vdW-DF2": 1.08, "r²SCAN+rVV10": 1.28, "optB88-vdW": 1.05, "RPBE": 1.0}}, "top_above_the_free_molecule_eV": {"covered": {"rev-vdW-DF2": -0.77, "r²SCAN+rVV10": -0.86, "optB88-vdW": -0.86, "RPBE": 0.79, "range": "1.65 eV, 201% of their mean size (0.09 eV without RPBE)", "signs": "differ, but only by RPBE's"}, "clean": {"rev-vdW-DF2": -0.91, "r²SCAN+rVV10": -0.96, "optB88-vdW": -0.92, "RPBE": -0.28}}, "top_above_the_products_eV": {"covered": {"rev-vdW-DF2": 0.39, "r²SCAN+rVV10": 0.49, "optB88-vdW": 0.34, "RPBE": 0.31, "range": "0.18 eV, 47% of their mean size (0.15 eV without RPBE)"}, "clean": {"rev-vdW-DF2": 0.23, "r²SCAN+rVV10": 0.22, "optB88-vdW": 0.24, "RPBE": 0.24}}, "reaction_energy_eV": {"covered": {"rev-vdW-DF2": 0.56, "r²SCAN+rVV10": 0.66, "optB88-vdW": 0.59, "RPBE": 0.67, "range": "0.11 eV, 18% of their mean size (0.10 eV without RPBE)", "signs": "agree"}, "clean": {"rev-vdW-DF2": 0.85, "r²SCAN+rVV10": 1.06, "optB88-vdW": 0.81, "RPBE": 0.76}}, "rise_of_the_top_from_the_clean_face_eV": {"rev-vdW-DF2": 0.14, "r²SCAN+rVV10": 0.1, "optB88-vdW": 0.07, "RPBE": 1.07, "range": "1.00 eV, 290% of their mean size (0.07 eV without RPBE)", "signs": "agree"}, "entrance": "PET-MAD pressed the molecule through the layer onto the slab and lifted it off in several ways, and DFT relaxed only the highest point of the lowest one or two, with the height of its centre held and springs that keep its bonds from stretching far, which can raise it. A point whose layer then moved by over 0.8 Å is passed over, so the easiest way in may be lower. It lay 6.3 Å from the slab, and at -0.12 eV against the free molecule in rev-vdW-DF2. So no clear barrier over the gas was seen, but the potential may hide one further in. The layer moved by up to 0.3 Å in that relaxation, so a point further in may lie higher.", "rates": {"about": "By transition-state theory, at kT/h over the highest in free energy of the top and the two sides, with no tunnelling, diffusion or count of equivalent paths. Where two fragments meet, a constant is per site, and is to be multiplied by both coverages. The adsorbate's atoms vibrate harmonically on a rigid slab, with imaginary modes and those under 50 cm⁻¹ raised to that, which understates the entropy of what is loosely bound. They leave out the layer's own vibrations and the entropy of its arrangements.", "°C": [200, 300, 400], "forward": {"rev-vdW-DF2_zero_point_change_to_the_top_eV": -0.09, "rev-vdW-DF2_prefactor_over_the_top_at_300_°C_per_s": "1.6e+13", "log10_rate_constant_per_s": {"rev-vdW-DF2": [4.0, 5.7, 6.8], "r²SCAN+rVV10": [1.8, 3.9, 5.3], "optB88-vdW": [4.2, 5.8, 7.0], "RPBE": [3.7, 5.5, 6.7], "range": [2.4, 1.9, 1.7], "range_without_RPBE": [2.4, 1.9, 1.7]}}, "backward": {"rev-vdW-DF2_zero_point_change_to_the_top_eV": -0.07, "rev-vdW-DF2_prefactor_over_the_top_at_300_°C_per_s": "2.2e+13", "log10_rate_constant_per_s": {"rev-vdW-DF2": [9.8, 10.5, 11.0], "r²SCAN+rVV10": [8.7, 9.6, 10.2], "optB88-vdW": [10.4, 11.0, 11.4], "RPBE": [10.7, 11.3, 11.6], "range": [2.0, 1.7, 1.4], "range_without_RPBE": [1.7, 1.4, 1.2]}}, "from_the_gas": {"about": "Of an ideal gas that is trapped at every collision, and then either leaves or takes this step, on 15 sites a nm². It assumes a free way to where the path begins, which may be a ready hole in the layer, so the real chance may be orders of magnitude lower.", "collisions_per_site_and_s_at_10_Pa": [11000.0, 9600.0, 8900.0], "log10_chance_per_collision_if_the_way_in_is_free": {"rev-vdW-DF2": [0.0, -0.1, -0.3], "r²SCAN+rVV10": [0.0, 0.0, -0.1], "optB88-vdW": [0.0, 0.0, -0.1], "RPBE": [-14.5, -12.9, -11.8], "range": [14.5, 12.9, 11.7], "range_without_RPBE": [0.0, 0.1, 0.2]}}}, "in_rev-vdW-DF2": {"apart": {"AlH(CH3)2*": "Al to 4 Al and 1 Ru; C to 1 Al; H to 1 Al", "Al(CH3)2*": "Al to 4 Al and 1 Ru; C to 1 Al; Al to a spectator's N", "H*": "H to 1 Al"}, "along_the_path": {"before": {"eV_against_the_top_on_the_structures_mesh": -0.96, "parting_Al1–H10_Å": 1.76, "bonded": "Al to 4 Al and 1 Ru; C to 1 Al; H to 1 Al"}, "top": {"eV_against_the_top_on_the_structures_mesh": 0.0, "parting_Al1–H10_Å": 3.79, "bonded": "Al to 4 Al and 1 Ru; C to 1 Al; H to 1 Al"}, "after": {"eV_against_the_top_on_the_structures_mesh": -0.16, "parting_Al1–H10_Å": 4.62, "bonded": "Al to 4 Al and 1 Ru; C to 1 Al; H to 1 Al"}}, "at_the_top": {"bonds_to_the_slab_Å": {"Al1–Ru(s)": [2.47], "Al1–Al(s)": [2.6, 2.82, 2.89, 3.05], "C6–Al(s)": [2.35], "H10–Al(s)": [1.78]}, "own_bonds_Å": {"Al1–C2": 1.99, "Al1–C6": 2.11}, "bader_charge_e": -0.47, "bader_charges_e": {"Al1": 1.89, "C2": -0.68, "C6": -0.82}, "work_function_eV": {"the_layer_alone": 2.05, "with_it": 2.32}, "wavenumbers_cm-1": "219i 86 123 139 159 187 214 235 257 297 459 563 591 605 619 648 688 1153 1179 1192 1375 1390 1400 1411 2902 2917 2957 2973 2982 3051", "to_the_nearest_spectators_Å": ["H3–H(l) 2.09", "H9–H(l) 2.11", "H8–H(l) 2.35"], "structure_Å": "Al1 0.00 0.00 1.53; C2 0.92 -0.09 3.29; H3 2.00 -0.25 3.25; H4 0.48 -0.92 3.89; H5 0.74 0.84 3.85; C6 -1.95 -0.24 2.29; H7 -1.82 -1.26 2.71; H8 -1.92 0.48 3.13; H9 -2.99 -0.21 1.94; H10 1.52 3.47 1.40; Ru(s) 0.24 0.07 -0.93; Al(s) 0.37 2.39 -0.05; Al(s) -2.08 0.03 -0.04; Al(s) 0.27 -2.25 -0.15; Al(s) 2.52 0.06 -0.19; Al(s) 2.28 4.19 -0.04; H(l) 3.30 0.94 2.13; H(l) -4.63 -0.14 3.27; H(l) -2.35 2.52 2.04"}}, "notes": ["Some of the clean face's values are from a cell of another width."], "run_times": ["a search for a fragment's layers with the learned potential PET-MAD (246 atoms): 6,100 s on 16 vCPUs (AMD EPYC).", "anneals by molecular dynamics, and relaxations with a learned potential, and not DFT (186 atoms): 142 s on one shared H100.", "relaxations with a learned potential, and not DFT (186 atoms): 2 s on one shared H100.", "rev-vdW-DF2 relaxation of a slab in our DFT code, 4 runs (186 atoms): 394 to 580 s each on 16 vCPUs (AMD EPYC).", "rev-vdW-DF2 single point on a slab in our DFT code, with a search for lower electronic states, 4 runs (186 to 196 atoms): 67 to 484 s each on 16 vCPUs (AMD EPYC).", "a search for a fragment's poses with the learned potential PET-MAD (136 atoms): 1,390 s on 16 vCPUs (Intel Xeon).", "a search for a step's saddles with the learned potential PET-MAD, 2 runs (136 to 196 atoms): 1,765 to 4,007 s each on 16 vCPUs (AMD EPYC, Intel Xeon).", "a search for a fragment's poses among spectators with the learned potential PET-MAD (196 atoms): 2,741 s on 16 vCPUs (Intel Xeon).", "rev-vdW-DF2 search for a saddle and its ends in our DFT code, with the learned potential PET-MAD choosing the steps (196 atoms): 2,988 s on 16 vCPUs (Intel Xeon).", "r²SCAN+rVV10 single point on a slab in our DFT code, with a search for lower electronic states, 2 runs (186 to 196 atoms): 220 to 382 s each on 16 vCPUs (AMD EPYC).", "optB88-vdW single point on a slab in our DFT code, with a search for lower electronic states, 2 runs (186 to 196 atoms): 207 to 398 s each on 16 vCPUs (AMD EPYC, Intel Xeon).", "RPBE single point on a slab in our DFT code, with a search for lower electronic states, 2 runs (186 to 196 atoms): 83 to 143 s each on 16 vCPUs (AMD EPYC, Intel Xeon).", "rev-vdW-DF2 force constants of an adsorbate by finite differences in our DFT code, 2 runs (196 atoms): 809 to 1,836 s each on 16 vCPUs (AMD EPYC, Intel Xeon)."]}